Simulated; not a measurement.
{"formula": "TaVSb4", "space_group": "Cm", "property": "magnetic ordering temperature, exchange couplings and magnons", "method": {"name": "r²SCAN linear response, with a classical Monte Carlo", "program": "The DFT code and UppASD 6.0.2"}, "notes": ["The spins are turned slightly, with all the electrons free to relax, and the energy is mapped on E = −Σ J e·e over pairs of unit vectors, so a positive J favours parallel spins.", "The model leaves out anisotropy, which can hold a collinear order against a small gain.", "The Curie–Weiss temperature is much rougher than an ordering temperature, and can have the wrong sign where couplings compete.", "A coupling's neighbours are the number of such pairs that an atom of its first site has, on average.", "The values leave out spin–orbit coupling."], "caution": "Some of these results are doubtful; see the notes after them.", "structure": {"cell": {"a": 10.162, "b": 3.648, "c": 8.219, "beta": 120.67}, "sites": [["Ta", "2a", 0, 0, 0], ["V", "2a", 0.3004, 0, 0.3782], ["Sb", "2a", 0.2957, 0, 0.7192], ["Sb", "2a", 0.5585, 0, 0.3037], ["Sb", "2a", 0.7487, 0, 0.0854], ["Sb", "2a", 0.993, 0, 0.6416]], "relaxed_in": "r²SCAN", "starting_structure": "a calculated one from the Open Quantum Materials Database"}, "values": {"neel_temperature_K": null, "mean_field_temperature_K": null, "curie_weiss_temperature_K": -141, "model_keeps_the_order": false, "magnon_bandwidth_meV": null, "mean_spins_by_hirshfeld_partitioning_μB": {"V": 0.57}, "chief_couplings": [{"pair": "V–V", "distance_Å": 3.65, "neighbours": 2, "spins": "opposed", "J_meV": -4.92}, {"pair": "V–V", "distance_Å": 5.4, "neighbours": 4, "spins": "half opposed", "J_meV": -3.38}, {"pair": "V–V", "distance_Å": 7.3, "neighbours": 2, "spins": "parallel", "J_meV": 0.6}, {"pair": "V–V", "distance_Å": 7.47, "neighbours": 4, "spins": "half opposed", "J_meV": -0.96}, {"pair": "V–V", "distance_Å": 8.99, "neighbours": 4, "spins": "half opposed", "J_meV": -0.89}, {"pair": "V–V", "distance_Å": 8.99, "neighbours": 4, "spins": "parallel", "J_meV": -0.55}, {"pair": "V–V", "distance_Å": 10.16, "neighbours": 2, "spins": "opposed", "J_meV": -0.79}]}, "ground_state": {"method": "r²SCAN", "program": "dft", "energy_above_hull_meV_per_atom": 52, "magnetic_order": "antiferromagnetic", "kind_of_order_is_decided_in_this_method": false}, "notes_on_the_results": {"notes": ["The state that began with all its spins parallel has lost its moments, and lies 0.41 meV per spin above this order in r²SCAN, which is far less than parallel spins do in the model. So its spins don't follow the model, and none of these values can be relied on.", "In this calculation it is a metal. The spins of V are given the atoms' own moments, by Hirshfeld's partitioning, since the DFT code's figure for the moment that turns with each is much smaller, or of the other sign. The magnons depend on that choice, and are rough.", "All of one atom's couplings add up to: V +10.9 meV. In such a sum each counts as positive where it favours this order. The model fades them out between 12 and 24 Å, and each sum is of the faded ones, though the chief couplings are given whole. In the model, parallel spins lie 24 meV per spin above this order, with the structure held.", "Cooled in UppASD, the model ends in another collinear order, 1.5 meV per spin below this order. That gain is 21.5% of the cooled state's energy. In that state the V–V pairs at 8.99 Å that are parallel in this order have a mean cosine of −1.00, and the V–V pairs at 8.99 Å that are opposed in this order have a mean cosine of +1.00.", "In a classical Monte Carlo (UppASD) the cooled state orders at 29 K, against 54 K in mean field. Since that state isn't the collinear order that was calculated, neither of its temperatures is given as a value. Couplings from small turns may not hold so far from the calculated order, so they suggest only that turning some spins would lower it. Moments this small change their size as they turn, which the model leaves out, so the temperatures may be wrong by a factor of two or more.", "The response is on a k-mesh of 378 points, with a smearing of 0.1 eV.", "A metal's distant couplings converge slowly. In our test on 142 metals of up to 16 atoms, by the force theorem, a k-mesh 1.5 times as fine, with the couplings faded out by 36 Å, changed the mean-field temperature by a median 1%. It changed those stiffnesses and magnon speeds that we would give as values by a median 3%, and one in ten by over 14%, and it reversed the order's stability against small turns in 9 of the metals.", "The remaining notes are on the crystal's structure and ground state.", "The magnetic order is undecided, since the lowest states are too close to rank with confidence. Only some starts reach its moments, and DFT often gives such a metal moments that the real one lacks, so this one's may not be real."]}, "run_times": {"this_property": ["r²SCAN single point (12 atoms, 60 k-points, spin-polarised, light settings): 6 s on 16 vCPUs (AMD EPYC).", "r²SCAN single point with exchange couplings (12 atoms, 378 k-points, spin-polarised): 11 min on 60 vCPUs (Intel Xeon).", "UppASD, classical Heisenberg Monte Carlo temperature scan with the model's ground state (2 spins and 448 couplings per cell, supercells of some thousands of spins): 5.7 min on 2 vCPUs (Intel Xeon).", "Together these used 11 vCPU-hours."]}}